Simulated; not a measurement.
{"formula": "PdCu5", "space_group": "C2/m", "property": "orbital make-up of the electronic states", "method": {"name": "r²SCAN, with Löwdin's projections of the states", "program": "our DFT code", "known_error": "In our tests on 61 crystals, our DFT code and VASP agreed within 0.05 eV on a centre and 1 point on a share nine times in ten, but another choice of orbitals often changes a share by 10 to 60% of itself, and typically moves a centre by 0.1 eV, or by 0.3 for an early metal's d and 0.7 for a metal's p."}, "notes": ["Our DFT code projects the states on free atoms' orbitals, made orthogonal by Löwdin's method, and our own script averages over energy, so counts and shares are approximate.", "A shell's centre is the mean energy of the middle 80% of its filled states, over all its element's atoms, and its marks are the means around their 10% and 90% points. Its count includes its share of the bonds, so a formally empty shell has one too.", "Energies are from the Fermi level, and states are counted down to −12 eV. A shell may have gaps between its marks, so its centre is a mean and needn't be a level. Weight in a distant band can pull a mark far out, and the centre too.", "Densities of states are of both spins, and are converged to about 5%, except beside narrow peaks and in dips. Those at the Fermi level are averaged over about 0.1 eV, so beside a steep edge they take in its tail."], "caution": "Some of these results are doubtful; see the notes after them.", "structure": {"cell": {"a": 8.109, "b": 3.639, "c": 5.169, "beta": 108.13}, "sites": [["Pd", "2a", 0, 0, 0], ["Cu", "2c", 0, 0, 0.5], ["Cu", "4i", 0.3286, 0, 0.6596], ["Cu", "4i", 0.3345, 0, 0.1747]], "relaxed_in": "r²SCAN", "starting_structure": "a calculated one from the Alexandria database"}, "values": {"filled_shells": {"Pd 4d": {"electrons_per_atom": 9.5, "centre_eV": -3.15, "lower_mark_eV": -5.1, "upper_mark_eV": -1.2}, "Cu 3d": {"electrons_per_atom": 9.8, "centre_eV": -2.77, "lower_mark_eV": -4.4, "upper_mark_eV": -1.5}}, "states_at_the_fermi_level_per_eV_per_atom": 0.3, "mean_states_per_eV_per_atom_in_ranges_from_the_fermi_level": {"−1.5 to 0 eV": 0.92, "−0.3 to 0 eV": 0.32, "0 to 0.3 eV": 0.28, "0 to 1.5 eV": 0.26}, "shares_at_the_fermi_level_percent": {"Cu 3d": 30, "Pd 4d": 12, "the rest": 58}, "states_at_the_fermi_level_per_eV_per_atom_of_its_element": {"Pd 4d": 0.21, "Cu 3d": 0.11}}, "ground_state": {"method": "r²SCAN", "program": "our DFT code", "energy_above_hull_meV_per_atom": 6, "magnetic_order": "none"}, "notes_on_the_results": {"notes": ["Within 1.5 eV of the Fermi level the density of states, per eV and atom and averaged over about 0.1 eV, is highest (2.96) at the lower end of that range. Within 1.5 eV of the Fermi level it is lowest (0.24) at +0.60 eV.", "The rest of the states lies in shells that aren't named, such as most elements' outer s, or in no orbital, as between the atoms. At the Fermi level it is so large that the named shells are a poor description. Most metals' empty p shells aren't projected on, so their neighbours' counts and shares take in part of that weight."]}, "run_times": {"this_property": ["Our DFT code, r²SCAN single point with density of states (6 atoms, 847 k-points, 5,600-point k-mesh for the density of states): 37 s on 16 vCPUs (AMD EPYC)."]}}